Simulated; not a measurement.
{"formula": "CuZn2Ga8", "space_group": "C2/m", "property": "optical response and colour of a metal", "method": {"name": "r²SCAN", "program": "dft", "known_error": "In our tests on 21 metals, its reflectance near 633 nm missed the measured one by 4 percentage points in the median, but by 19 to 28 in copper, TiN and AuAl₂, and in an earlier test by 38 in VN."}, "notes": ["The spectrum is that of independent particles, without local fields or spin–orbit coupling. The free electrons' damping isn't calculated, but taken as 0.1 eV. The transitions between bands are smeared by 0.1 eV, and their lifetimes, which would smooth peaks and dips, are left out.", "A reflectance is a flat surface's at normal incidence, and the colour is that of its mirror reflection in daylight. They and ε are means over polarisations. The film is free-standing and has that mean ε, and the sunlight is AM1.5G. The sphere is far smaller than the wavelength, and a value for a range is a mean over photon energy. The dip is the lowest clear local minimum from 390 to 750 nm, and its place is only rough.", "The lowest plasmon is taken as the first energy at which ε₁ rises through zero with an ε₂ under 2, or under 5 if that zero is sharp. The strongest peak of energy loss can lie far higher. Over 8 eV ε₁ often grazes zero, so the plasmon can be many eV wide, and another zero could have counted. Its energy hasn't been tested against measurement."], "values": {"unscreened_plasma_energy_of_free_electrons_eV": 6.28, "least_unscreened_plasma_energy_over_polarisations_eV": 5.03, "polarisation_of_plasmon_and_onset": "in the direction in which the crystal conducts best", "lowest_plasmon_eV": 13.64, "interband_onset_eV": null, "reflectance_percent": {"450 nm": 78, "550 nm": 76, "633 nm": 77, "650 nm": 78}, "permittivity_at_633_nm": {"ε1": -28, "ε2": 33}, "dip_in_reflectance": {"wavelength_nm": 570, "reflectance_percent": 76}, "interband_ε2": {"0.5 eV": 146, "0.75 eV": 99, "1 eV": 78, "1.25 eV": 62, "1.5 eV": 49, "2 eV": 31, "3 eV": 14, "5 eV": 3.3}, "plasmonic_quality_−ε1/ε2_at_633_nm": 0.83, "colour_CIELAB": {"L*": 90, "a*": 0, "b*": -1, "C*": 1}, "sunlight_absorbed_by_an_opaque_piece_percent": 22, "daylight_through_a_10_nm_film_percent": 10, "width_of_hyperbolic_range_eV": 0.0, "absorption_of_a_small_sphere_in_water_um2_per_um3": {"400 to 700 nm": 6.2, "700 to 1350 nm": 2.1}, "mean_interband_ε2_from_800_to_2500_nm": 81}, "structure": {"cell": {"a": 10.54, "b": 8.078, "c": 4.633, "beta": 101.72}, "sites": [["Cu", "2a", 0, 0, 0], ["Zn", "4i", 0.1223, 0, 0.5447], ["Ga", "4i", 0.2419, 0, 0.1146], ["Ga", "4i", 0.3731, 0, 0.6797], ["Ga", "8j", 0.0686, 0.2802, 0.7899]], "relaxed_in": "r²SCAN", "starting_structure": "a calculated one from the Alexandria database"}, "ground_state": {"method": "r²SCAN", "program": "dft", "energy_above_hull_meV_per_atom": 94, "magnetic_order": "none"}, "notes_on_the_results": {"notes": ["The free electrons' plasma energy is 6.28 eV (7.6 at 37° from c, 5.9 along b and 5.0 at 25° from a). The plasmon is given for light polarised in the direction in which the crystal conducts best. With the transitions between bands, the lowest plasmon lies at 13.64 eV, where that polarisation's ε₁ rises through zero and ε₂, with the free electrons' part, is 0.27.", "For light polarised in the direction in which the crystal conducts best, the ε₂ of the transitions between bands is already over 1 at 0.3 eV, the lowest energy that is looked at, so no onset is given. A clear window, in which it stays under 1 just above the plasmon, is looked for only where the plasmon lies under 5 eV.", "At 633 nm, by axis, ε is −47 + 28i nearly perpendicular to the ab plane, −20 + 31i along b and −15 + 41i at 7° from a. Depending on the polarisation, the reflectance runs from 71 to 87%, a contrast of 16 points.", "The absorption of a small sphere of it in water has no strong, clear peak between 0.5 and 5 eV, but rises to 67 μm² per μm³ by 5 eV. The sphere's plasmon needs ε₁ near −3.5 and a small ε₂."]}, "run_times": {"this_property": ["r²SCAN single point with independent-particle optics (11 atoms, 320 k-points, 80-point k-mesh for the optics, 133 bands, k·p interpolation between the k-points): 76 s on 16 vCPUs (Intel Xeon)."]}}